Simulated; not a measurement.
{"formula": "Ba4InBi4", "space_group": "P4_2/nmc", "property": "orbital make-up of the electronic states", "method": {"name": "r²SCAN+rVV10, with Löwdin's projections of the states", "program": "our DFT code", "known_error": "In our tests on 61 crystals, our DFT code and VASP agreed within 0.05 eV on a centre and 1 point on a share nine times in ten, but another choice of orbitals often changes a share by 10 to 60% of itself, and typically moves a centre by 0.1 eV, or by 0.3 for an early metal's d and 0.7 for a metal's p."}, "notes": ["Our DFT code projects the states on free atoms' orbitals, made orthogonal by Löwdin's method, and our own script averages over energy, so counts and shares are approximate.", "A shell's centre is the mean energy of the middle 80% of its filled states, over all its element's atoms, and its marks are the means around their 10% and 90% points. Its count includes its share of the bonds, so a formally empty shell has one too.", "Energies are from the Fermi level, and states are counted down to −17 eV. A shell may have gaps between its marks, so its centre is a mean and needn't be a level. Weight in a distant band can pull a mark far out, and the centre too.", "Densities of states are of both spins, and are converged to about 5%, except beside narrow peaks and in dips. Those at the Fermi level are averaged over about 0.1 eV, so beside a steep edge they take in its tail.", "The rest of the states lies in shells that aren't named, such as most elements' outer s, or in no orbital, as between the atoms. Most metals' empty p shells aren't projected on, so their neighbours' counts and shares take in part of that weight.", "The empty d shell of Ba is projected on for the shares, and not for the counts.", "The d shell of Ba is wide enough to take in part of the neighbours' states, so its weight at the Fermi level can be too high.", "These states are calculated without spin–orbit coupling, which would split Ba 5p, Bi 6p and In 5p."], "structure": {"origin_choice": 2, "cell": {"a": 10.212, "c": 7.363}, "sites": [["Ba", "8g", 0.25, 0.0135, 0.5487], ["In", "2a", 0.75, 0.25, 0.75], ["Bi", "8g", 0.25, 0.5094, 0.034]], "relaxed_in": "r²SCAN+rVV10", "starting_structure": "a calculated one from the Alexandria database"}, "values": {"filled_shells": {"Ba 5p": {"electrons_per_atom": 6.0, "centre_eV": -13.41, "lower_mark_eV": -13.6, "upper_mark_eV": -13.2}, "In 5s": {"electrons_per_atom": 1.2, "centre_eV": -5.59, "lower_mark_eV": -10.4, "upper_mark_eV": -4.8}, "In 5p": {"electrons_per_atom": 2.1, "centre_eV": null, "lower_mark_eV": null, "upper_mark_eV": -1.3}, "Bi 6s": {"electrons_per_atom": 1.8, "centre_eV": -9.79, "lower_mark_eV": -10.5, "upper_mark_eV": -8.6}, "Bi 6p": {"electrons_per_atom": 4.4, "centre_eV": -1.01, "lower_mark_eV": -2.8, "upper_mark_eV": -0.3}}, "states_at_the_fermi_level_per_eV_per_atom": 0.53, "mean_states_per_eV_per_atom_in_ranges_from_the_fermi_level": {"−1.5 to 0 eV": 1.11, "−0.3 to 0 eV": 0.82, "0 to 0.3 eV": 0.35, "0 to 1.5 eV": 0.19}, "shares_at_the_fermi_level_percent": {"Bi 6p": 80, "Ba 5d": 17, "the rest": 3}, "states_at_the_fermi_level_per_eV_per_atom_of_its_element": {"Ba 5d": 0.2, "In 5s": 0.002, "In 5p": 0.012, "Bi 6s": 0.004, "Bi 6p": 0.95}}, "ground_state": {"method": "r²SCAN+rVV10", "program": "our DFT code", "energy_above_hull_meV_per_atom": 50, "magnetic_order": "none"}, "notes_on_the_results": {"notes": ["Part of In 5p lies far down, among the s bands, which pull its lower mark down to −10.8 eV, and can pull its centre too, which comes out at −3.65 eV, so neither is given as a value.", "Within 1.5 eV of the Fermi level the density of states, per eV and atom and averaged over about 0.1 eV, is highest (1.66) at −0.45 eV. It stays above half of that from −1.33 to −0.18 eV. Within 1.5 eV of the Fermi level it is lowest (0.007) at +0.50 eV.", "The remaining notes are on the crystal's structure and ground state.", "Spin–orbit coupling takes the ground state's density of states at the Fermi level from 0.53 to 0.40 per eV per atom."]}, "run_times": {"this_property": ["Our DFT code, r²SCAN+rVV10 single point with density of states, 2 runs (18 atoms, 80 k-points, 441-point k-mesh for the density of states): 67 to 76 s each on 16 vCPUs (AMD EPYC).", "Of these, the runs added for the analysis of the shells (methods run: r²SCAN+rVV10) used 18 vCPU-minutes.", "Of these, the runs added for the analysis of the Fermi level (methods run: r²SCAN+rVV10) used 20 vCPU-minutes.", "A calculation may also rest on runs that weren't added for it."]}}